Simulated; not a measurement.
{"formula": "TaRhGe", "space_group": "F-43m", "property": "dielectric response", "method": {"name": "r²SCAN perturbation theory, at 0 K", "program": "dft"}, "notes": ["In our tests on crystals that have gaps under 1.5 eV and no Pb or Bi, the electronic permittivity was up to 40% off.", "The indices and the reflectance, at normal incidence, hold well below the gap and above the vibrations, and the polarisability is by Clausius and Mossotti's relation.", "The listed frequencies are harmonic, at Γ and transverse, with each degenerate set given once. Stability away from Γ wasn't calculated.", "The static permittivity is for a cell that keeps its shape, so it leaves out any part from a piezoelectric strain.", "The values leave out spin–orbit coupling.", "The remaining notes are on the crystal's structure and ground state.", "In an intermetallic compound, boride, carbide or silicide of a transition metal, the gap in r²SCAN can be too wide as well as too narrow."], "caution": "Some of these results are doubtful; see the notes after them.", "values": {"static_permittivity": 25.0, "electronic_permittivity": 17.6, "ionic_permittivity": 7.43, "refractive_index": 4.19, "principal_refractive_indices": [4.193, 4.193, 4.193], "birefringence": 0.0, "reflectance_below_the_gap": 0.378, "electronic_polarisability_Å3_per_formula_unit": 10.6, "static_permittivity_tensor": [[25.0, 0, 0], [0, 25.0, 0], [0, 0, 25.0]], "electronic_permittivity_tensor": [[17.6, 0, 0], [0, 17.6, 0], [0, 0, 17.6]], "born_charges_e": [{"site": "Ta", "mean": 4.24}, {"site": "Rh", "mean": -5.55}, {"site": "Ge", "mean": 1.31}], "infrared_active_frequencies_cm-1": [182, 240], "permittivity_that_each_adds": [1.18, 6.25], "other_optical_frequencies_cm-1": [], "highest_polar_longitudinal_frequency_cm-1": 281}, "structure": {"cell": {"a": 5.935}, "sites": [["Ta", "4a", 0, 0, 0], ["Rh", "4c", 0.25, 0.25, 0.25], ["Ge", "4b", 0.5, 0.5, 0.5]], "relaxed_in": "r²SCAN", "starting_structure": "a calculated one from the Alexandria database"}, "ground_state": {"method": "r²SCAN", "program": "dft", "energy_above_hull_meV_per_atom": 0, "magnetic_order": "none"}, "notes_on_the_results": {"notes": ["The k-mesh may be coarse for the vibrations. It wasn't refined further, since a small error in their forces would change the static permittivity by under 4%.", "Of the 7.43 that the ions add to the mean permittivity, 6.25 comes from the vibration at 240 cm⁻¹ (kinetic energy 66% Rh and 24% Ge) and 1.18 from that at 182 cm⁻¹ (55% Ge and 40% Ta). The polar vibrations' mean frequency, weighted by what each adds and taken over inverse squares, is 227 cm⁻¹.", "The lowest optical vibration's kinetic energy is 55% Ge and 40% Ta, and the highest one's 66% Rh and 24% Ge."], "on_the_method": {"known_error": "In our tests against measurements, in r²SCAN, electronic permittivities over 5, in transition metals' compounds, were typically 16% too high (12 crystals), and static ones from 20 to 40 were 16% off (20, mostly measured at room temperature)."}}, "run_times": {"this_property": ["r²SCAN DFPT Γ-point phonons, permittivity and Born charges with their ground state (3 atoms, 7×7×7 k-mesh, further k-points of its own for the field's response): 30 s on 4 vCPUs (Intel Xeon)."]}}